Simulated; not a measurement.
{"formula": "SrMgSnSe4", "space_group": "Fdd2", "property": "relaxed structure and ground state", "method": {"name": "HSE06", "program": "VASP 6.6.1", "in_general": "The crystal is relaxed with density functional theory in VASP, a plane-wave PAW code, using HSE06, a hybrid functional with a quarter of exact exchange at short range, with spin. DFT starts from a learned potential's guess (PET-MAD or PET-OMat) where that lies near the starting structure, and from the starting structure too where the guess goes far. A few collinear magnetic orders are tried wherever a moment survives, and the relaxation keeps the starting symmetry unless such an order lowers it. All this is at 0 K, for perfectly ordered crystals, without zero-point energy, spin–orbit coupling, a Hubbard U or long-range dispersion forces. VASP gives the energies, forces and stresses, and our own optimiser moves the atoms and the cell, with the stress corrected for the finite cutoff."}, "values": {"volume_Å3_per_atom": 29.24, "density_g_per_cm3": 4.43, "formation_energy_eV_per_atom": -1.243, "magnetic_order": "none"}, "structure": {"cell": {"a": 21.966, "b": 22.161, "c": 13.457}, "sites": [["Sr", "8a", 0, 0, 0], ["Sr", "8a", 0, 0, 0.496], ["Sr", "16b", 0.0022, 0.2474, 0.9976], ["Mg", "16b", 0.0734, 0.3741, 0.2826], ["Mg", "16b", 0.1121, 0.3765, 0.7498], ["Sn", "16b", 0.0694, 0.1252, 0.207], ["Sn", "16b", 0.1145, 0.1247, 0.7471], ["Se", "16b", 0.0314, 0.1234, 0.8751], ["Se", "16b", 0.0316, 0.3758, 0.6145], ["Se", "16b", 0.0385, 0.3742, 0.1013], ["Se", "16b", 0.04, 0.1268, 0.3877], ["Se", "16b", 0.123, 0.2135, 0.6291], ["Se", "16b", 0.1235, 0.0379, 0.625], ["Se", "16b", 0.1239, 0.036, 0.1295], ["Se", "16b", 0.124, 0.213, 0.1257]], "relaxed_in": "HSE06", "starting_structure": "a measured one from the Crystallography Open Database", "before_relaxation": {"space_group": "Fdd2", "cell": {"a": 21.76, "b": 21.858, "c": 13.406}, "sites": [["Sr", "8a", 0, 0, 0], ["Sr", "8a", 0, 0, 0.4958], ["Sr", "16b", 0.002, 0.2473, 0.9963], ["Mg", "16b", 0.0738, 0.3746, 0.2809], ["Mg", "16b", 0.1118, 0.3765, 0.7493], ["Sn", "16b", 0.0693, 0.1251, 0.2063], ["Sn", "16b", 0.1148, 0.1246, 0.7467], ["Se", "16b", 0.0317, 0.1232, 0.875], ["Se", "16b", 0.0323, 0.3758, 0.614], ["Se", "16b", 0.0377, 0.3743, 0.1014], ["Se", "16b", 0.0395, 0.1267, 0.3861], ["Se", "16b", 0.1225, 0.2146, 0.6289], ["Se", "16b", 0.1234, 0.037, 0.6249], ["Se", "16b", 0.1241, 0.0352, 0.1288], ["Se", "16b", 0.1236, 0.2144, 0.1262]]}}, "measured": ["Measured at an unlisted temperature: a = 21.760 Å, b = 21.858 Å and c = 13.406 Å (Assoud et al., Chemistry of Materials, 2004; COD 4000405). The relaxed volume is 2.7% larger. In the measured cell, the relaxed fractional coordinates put every atom within 0.04 Å of its measured place."], "notes_on_the_results": {"notes": ["Relaxed SrMgSnSe₄: space group Fdd2, 56 atoms in the primitive cell, 29.24 Å³ per atom, 4.43 g/cm³", "Neighbours: Sr1, Sr2 and Sr3 have 8 Se at 3.23 to 3.38 Å. Mg1 and Mg2 have 4 Se at 2.54 to 2.63 Å [MgSe₄, with angles of 96 to 128°]. Sn1 and Sn2 have 4 Se at 2.51 to 2.55 Å [SnSe₄, with angles of 100 to 122°]. Se1, Se2, Se3, Se4, Se5, Se6, Se7 and Se8 have 1 Sn at 2.51 to 2.55 Å, 1 Mg at 2.54 to 2.63 Å and 2 Sr at 3.23 to 3.38 Å. The shortest Mg–Sn distance is 3.32 Å.", "Formation energy: −1.243 eV per atom, from fcc Sr (space group Fm-3m), hcp Mg (space group P6_3/mmc), grey Sn (space group Fd-3m) and trigonal Se (space group P3_121).", "Magnetism: no moments.", "r²SCAN had relaxed the crystal to 29.23 Å³ per atom.", "Band gap (HSE06): no result, since the search for the band edges couldn't be completed."]}, "run_times": {"this_calculation": ["The learned potential PET-MAD, first guess at the structure, which DFT may not use (56 atoms): 12 s on 4 vCPUs (Intel Xeon).", "The learned potential PET-OMat, finite-difference Hessian to precondition DFT's relaxation, 2 runs (56 atoms): 14 to 18 s each on 4 vCPUs.", "Our DFT code, r²SCAN relaxation (56 atoms, 16 k-points, 5 steps): 1.8 min on 16 vCPUs (Intel Xeon).", "Our DFT code, r²SCAN relaxation (56 atoms, 1 k-point, 5 steps): 31 s on 4 vCPUs (AMD EPYC)."]}}